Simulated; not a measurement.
{"formula": "Li3OBr", "space_group": "Pm-3m", "property": "lattice thermal conductivity", "of": {"temperature_K": 300}, "method": {"name": "the phonons' Boltzmann equation with three-phonon, four-phonon and isotope scattering, and wave-like tunnelling between branches, on forces from r²SCAN", "program": "The DFT code, phono3py 4.13 and FourPhonon 1.3, with our own scripts for the force constants", "known_error": "In our test of r²SCAN near 300 K on 7 crystals with such strongly damped phonons, it was typically a factor of 1.4 from the measured value, and mostly too low."}, "notes": ["The crystal is taken as perfectly ordered, and any mixing of its elements on one kind of site, as in a solid solution, would usually lower the conductivity, and greatly if their masses differ widely.", "The conductivity is a mean over directions, for the perfect lattice as it is at 0 K, whether or not that survives to this temperature.", "The force constants were fitted to the forces in 74 randomly displaced supercells, with Born charges found by perturbation theory with r²SCAN.", "The strongest bonds set the cubic forces' share, which says little of a loosely held atom.", "The carriers' medians are weighted by the heat that each mode carries, and that of the free path needn't be the product of the other two. These medians follow whichever modes still carry the heat, so more scattering can raise them.", "Branches are counted from the lowest at each wavevector.", "The phonons' mesh has 2,197 wavevectors, and a listed mode's share of the heat is that of all its equivalent wavevectors together. The modes nearest Γ also stand for the longer waves that the mesh misses, so their shares, and those of the lowest frequencies, depend on the mesh.", "Tunnelling between branches is in the conductivity, and is left out of the shares of the heat and of the medians.", "Wavevectors q are in the reciprocal axes of the conventional cell.", "The remaining notes are on the crystal's structure and ground state.", "The gap in r²SCAN is typically 20 to 30% too narrow, by our tests."], "caution": "Some of these results are doubtful; see the notes after them.", "structure": {"cell": {"a": 3.953}, "sites": [["Li", "3c", 0, 0.5, 0.5], ["O", "1b", 0.5, 0.5, 0.5], ["Br", "1a", 0, 0, 0]], "relaxed_in": "r²SCAN", "starting_structure": "a calculated one from the Materials Project"}, "values": {"conductivity_W_per_m_K": 5.1, "isotopically_pure_conductivity_W_per_m_K": 5.3, "conductivity_in_100_nm_grains_W_per_m_K": 3.9, "frequency_below_which_heat_is_carried_in_100_nm_grains_cm-1": {"50%": 97, "90%": 360}, "percent_of_heat_by_the_lowest_three_branches_in_100_nm_grains": 55, "lattice_thermal_diffusivity_mm2_per_s": 1.8, "isochoric_heat_capacity_MJ_per_m3_K": 2.79, "heat_carriers": {"median_free_path_nm": 19, "median_speed_km_per_s": 3.2, "median_lifetime_ps": 6.6, "percent_of_heat_capacity_that_carries_half_the_heat": 1.1}, "frequency_below_which_heat_is_carried_cm-1": {"50%": 71, "90%": 337}, "percent_of_heat_by_frequency_cm-1": {"0 to 50": 27, "50 to 100": 36, "100 to 150": 3, "150 to 200": 3, "200 to 250": 9, "250 to 300": 5, "300 to 350": 8, "350 to 400": 3, "400 to 450": 3, "over 450": 3}, "percent_of_heat_by_branch": {"1": 18, "2": 27, "3": 21, "4": 2, "5": 4, "6": 5, "7 to 15": 22}, "modes_that_carry_the_most_heat": [{"branch": 2, "at": "q = (1/13, 1/13, 0)", "equivalent_wavevectors": 12, "frequency_cm-1": 35, "speed_km_per_s": 3.6, "lifetime_ps": 41, "percent_of_heat": 6.7}, {"branch": 3, "at": "q = (1/13, 1/13, 0)", "equivalent_wavevectors": 12, "frequency_cm-1": 52, "speed_km_per_s": 5.2, "lifetime_ps": 18, "percent_of_heat": 6.0}, {"branch": 1, "at": "q = (1/13, 0, 0)", "equivalent_wavevectors": 6, "frequency_cm-1": 25, "speed_km_per_s": 3.8, "lifetime_ps": 47, "percent_of_heat": 4.8}, {"branch": 2, "at": "q = (1/13, 0, 0)", "equivalent_wavevectors": 6, "frequency_cm-1": 25, "speed_km_per_s": 3.8, "lifetime_ps": 47, "percent_of_heat": 4.8}, {"branch": 2, "at": "q = (2/13, 1/13, 0)", "equivalent_wavevectors": 24, "frequency_cm-1": 54, "speed_km_per_s": 3.2, "lifetime_ps": 18, "percent_of_heat": 3.4}, {"branch": 3, "at": "q = (1/13, 0, 0)", "equivalent_wavevectors": 6, "frequency_cm-1": 34, "speed_km_per_s": 5.1, "lifetime_ps": 16, "percent_of_heat": 3.0}, {"branch": 3, "at": "q = (2/13, 1/13, 0)", "equivalent_wavevectors": 24, "frequency_cm-1": 76, "speed_km_per_s": 4.2, "lifetime_ps": 8.1, "percent_of_heat": 2.7}, {"branch": 3, "at": "q = (1/13, 1/13, 1/13)", "equivalent_wavevectors": 8, "frequency_cm-1": 64, "speed_km_per_s": 4.9, "lifetime_ps": 16, "percent_of_heat": 2.7}], "heat_capacity_weighted_anharmonic_linewidth_percent_of_frequency": 4.1, "cubic_forces_at_classical_thermal_displacements_percent_of_harmonic": 17, "four_phonon_percent_of_heat_carrying_phonons_scattering": 15, "tunnelling_percent_of_conductivity": 8}, "ground_state": {"method": "r²SCAN", "program": "dft", "energy_above_hull_meV_per_atom": 40, "magnetic_order": "none"}, "notes_on_the_results": {"notes": ["The conductivity would be 18% higher without four-phonon scattering, and 1% lower in the relaxation-time approximation.", "Our own correction for the longest sound waves, which phono3py's mesh samples poorly, gives 11% of the conductivity.", "The grains' walls are taken to scatter every phonon. The conductivity in grains includes 0.39 W/(m K) of tunnelling, which was calculated again with the walls' scattering added to the modes' widths.", "Tunnelling isn't calculated again for the mean values without four-phonon scattering and with one isotope of each element, but is held at 0.39 W/(m K).", "By the fitted force constants, the lowest optical mode at Γ is 163 cm⁻¹, with 51% of its kinetic energy on Li, 31% on Br and 18% on O; and the lowest mode of the waves that double the cell, at M, is 95 cm⁻¹, with 100% of its kinetic energy on Br. A mode can be low because its atoms are heavy, so these shares needn't show which atom is held most loosely.", "At 300 K its phonons are strongly damped. Heat then also shifts their frequencies, which is left out, and can change the value by a third or more.", "A separate calculation of its harmonic spectrum, by frozen waves, found no imaginary mode at its own wavevectors."]}, "run_times": {"this_property": ["Drawing of randomly displaced supercells: 1 s on 4 vCPUs (AMD EPYC).", "r²SCAN single point, 78 runs: from 5 s (20 atoms, 2×2×2 k-mesh) to 11 s (30 atoms, 16 k-points) on 4 vCPUs (AMD EPYC), summing to 10 min.", "r²SCAN DFPT permittivity and Born charges with their ground state (5 atoms, 128 k-points, further k-points of its own for the field's response): 6 s on 4 vCPUs (AMD EPYC).", "phono3py and FourPhonon, phonon Boltzmann transport with three-phonon scattering and randomly sampled four-phonon processes, after a fit of force constants to given forces (5 atoms, 2,197 three-phonon q-points): 55 s on 16 vCPUs (Intel Xeon).", "Together these used 57 vCPU-minutes."]}}